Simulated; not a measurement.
{"formula": "Tl3BiS3", "space_group": "P2_1/m", "property": "relaxed structure and formation energy", "method": {"name": "r²SCAN+rVV10", "program": "dft"}, "notes": ["A learned potential took the relaxation's first steps, and DFT finished it. No distortion of lower symmetry was looked for, except any that an order of spins or orbitals brings, so the crystal may be unstable against one.", "The values with spin–orbit coupling rest on a further run, with no atom moved. All the others leave it out. In our tests on four compounds of Pb, formation energies lay 0.12 eV per atom below measured enthalpies on average without the coupling, and 0.03 below with it.", "The hull is built from a list of measured and predicted phases of these elements, in the same method. Most of those were relaxed by a learned potential and then loosely by DFT, which in a few left the potential's cell as it was.", "Without spin–orbit coupling, which lowers free atoms of Tl, Pb, Bi and Po, the cohesive energy is too high.", "A label such as Tl1 counts that element's sites, in the structure's order.", "The formation energy is relative to hcp Tl, rhombohedral Bi and orthorhombic S₈.", "Its two gaps alone don't show whether spin–orbit coupling has inverted the bands.", "Without spin–orbit coupling, the gap in r²SCAN+rVV10 of a compound of Pb, Bi or Po can be far wider than the real one, as it is in PbTe and Bi₂Te₃.", "With spin–orbit coupling a gap in r²SCAN+rVV10 is usually too narrow, unless the bands are inverted, so it needn't be nearer the real one than the gap without."], "caution": "Some of these results are doubtful; see the notes after them.", "values": {"formation_energy_eV_per_atom": -0.468, "energy_above_hull_meV_per_atom": 7, "cohesive_energy_eV_per_atom": 3.16, "band_gap_eV": 0.93, "gap_is_direct": false, "least_direct_gap_eV": 1.0, "density_g_per_cm3": 7.58, "volume_Å3_per_atom": 28.74, "magnetic_order": "none", "formation_energy_with_spin_orbit_eV_per_atom": -0.368, "band_gap_with_spin_orbit_eV": 0.67, "least_direct_gap_with_spin_orbit_eV": 0.72, "dimensions_of_bonding": 3, "is_polar": false, "nearest_neighbours_Å": {"Bi–S": 2.77, "Tl–S": 2.92}, "neighbours": {"Tl1": "5 S (1 at 2.94, 2 at 3.07 and 2 at 3.15 Å) and 2 Tl at 3.70 Å", "Tl2": "3 S (2 at 2.92 and 1 at 2.98 Å) and 4 Tl (2 at 3.70 and 2 at 3.71 Å)", "Tl3": "4 S (2 at 2.93, 1 at 3.03 and 1 at 3.23 Å) and 2 Tl at 3.71 Å [TlS₄, all to one side, with angles of 81, 84, 89 and 158°]", "Bi": "6 S at 2.77 to 2.85 Å [BiS₆ octahedron, angles 87 to 94°]", "S1": "2 Bi at 2.80 Å and 4 Tl (1 at 2.94, 1 at 2.98 and 2 at 3.15 Å)", "S2": "1 Bi at 2.77 Å and 5 Tl (2 at 2.92, 2 at 2.93 and 1 at 3.23 Å)", "S3": "3 Bi (1 at 2.84 and 2 at 2.85 Å) and 3 Tl (1 at 3.03 and 2 at 3.07 Å)"}, "lowest_mixture_of_other_formulas": [{"formula": "Tl4Bi2S5", "space_group": "Pnma", "share_of_atoms": 0.786, "formation_energy_eV_per_atom": -0.49, "structure_is_from": "the Materials Project"}, {"formula": "Tl2S", "space_group": "P3", "share_of_atoms": 0.214, "formation_energy_eV_per_atom": -0.418, "structure_is_from": "the Materials Project"}], "energy_above_that_mixture_meV_per_atom": 7}, "structure": {"cell": {"a": 8.456, "b": 4.102, "c": 11.733, "beta": 98.6}, "sites": [["Tl", "2e", 0.0997, 0.25, 0.3475], ["Tl", "2e", 0.1763, 0.25, 0.8557], ["Tl", "2e", 0.6724, 0.25, 0.8878], ["Bi", "2e", 0.6092, 0.25, 0.3824], ["S", "2e", 0.1634, 0.25, 0.6009], ["S", "2e", 0.5774, 0.25, 0.1442], ["S", "2e", 0.6265, 0.25, 0.6263]], "relaxed_in": "r²SCAN+rVV10", "before_relaxation": {"source": "a calculated one from the Alexandria database", "space_group": "P2_1/m", "cell": {"a": 8.713, "b": 4.155, "c": 12.033, "beta": 95.15}, "sites": [["Tl", "2e", 0.1097, 0.25, 0.3615], ["Tl", "2e", 0.1652, 0.25, 0.8542], ["Tl", "2e", 0.6466, 0.25, 0.8815], ["Bi", "2e", 0.6114, 0.25, 0.3826], ["S", "2e", 0.165, 0.25, 0.6072], ["S", "2e", 0.5945, 0.25, 0.1474], ["S", "2e", 0.615, 0.25, 0.6203]]}}, "notes_on_the_results": {"notes": ["Through its 5 S, Tl1 shares edges with 4 Tl and 4 Bi, and corners with 5 Tl (Tl–S–Tl 74 to 172°) and 4 Bi. Through its 3 S, Tl2 shares edges with 1 Tl and 2 Bi, and corners with 9 Tl (Tl–S–Tl 74 to 173°). Through its 4 S, Tl3 shares edges with 3 Tl and 2 Bi, and corners with 8 Tl (Tl–S–Tl 74 to 173°) and 2 Bi. Through its 6 S, Bi shares edges with 8 Tl and 4 Bi, and corners with 6 Tl.", "Learned potentials relaxed some other structures of this formula and put them higher, and DFT didn't calculate them, so one may still be lower.", "No moments survive from a start with parallel spins.", "The band gap is indirect, from a point near k = (0.12, 0, −0.16) to a point near k = (0.09, 0.48, −0.02). The least direct gap lies at a point near k = (0, 0.45, 0). Here k is in the reciprocal axes of the conventional cell."], "on_the_method": {"known_error": "On compounds with a large volume per atom in our tests, it missed measured formation enthalpies by 0.06 eV per atom and volumes by 1.7% on average. Its competing phases and elements may have used any of our builds. Put on one zero, their energies agreed within 0.13 meV per atom in nine of ten, but about one magnetic run in fifty ended in another state."}}, "run_times": {"relaxation_and_ground_state": ["The learned potential PET-MAD, first guess at the structure, which DFT may not use (14 atoms): 12 s on 4 vCPUs (AMD EPYC).", "r²SCAN+rVV10 single point, 2 runs (14 atoms): 8 s (16 k-points) and 11 s (24 k-points, spin-polarised) on 4 vCPUs (Intel Xeon 6975P-C).", "r²SCAN+rVV10 relaxation (14 atoms, 24 k-points, 8 steps): 23 s on 4 vCPUs (Intel Xeon 6975P-C).", "r²SCAN+rVV10 relaxation (14 atoms, 100 k-points, 5 steps): 21 s on 16 vCPUs (AMD EPYC).", "r²SCAN+rVV10 single point with band energies, 4 runs (14 atoms, 24 k-points): from 21 s (bands at 43 k-points) to 36 s (bands at 72 k-points) on 4 vCPUs (Intel Xeon), summing to 1.9 min.", "r²SCAN+rVV10+SOC single point with band energies (14 atoms, 16 k-points, bands at 17 k-points): 63 s on 4 vCPUs (Intel Xeon Platinum 8375C).", "r²SCAN+rVV10+SOC single point with band energies (14 atoms, 16 k-points, with a search for the band edges over many further k-points): 15 s on 16 vCPUs (AMD EPYC).", "Together these used 25 vCPU-minutes."]}}